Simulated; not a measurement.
{"formula": "NiTeSe", "space_group": "Cm", "property": "Bader charges", "method": {"name": "r²SCAN+rVV10, with Bader's analysis of the density", "program": "our DFT code", "known_error": "In our tests on over 100 crystals, our DFT code's and VASP's mean charges of an element differed by 0.01 e in the median, and by about 0.3 e at most, in perchlorates, where our DFT code's match a calculation with all the electrons."}, "notes": ["A Bader charge is not an oxidation state: in a salt it's usually smaller, and in an alloy it also counts how the atoms share the space.", "Our own script averages the atoms' charges, and gives any maximum of the density on a bond between two like atoms of a non-metal or metalloid to those atoms.", "Electrons between the atoms, as in an electride, count as an atom's unless the density has a maximum there.", "The values leave out spin–orbit coupling."], "caution": "The crystal's structure or ground state is in some doubt; see the notes after the results.", "values": {"mean_charges_e": {"Ni": 0.27, "Te": 0.03, "Se": -0.3}, "mean_basin_volumes_Å3": {"Ni": 11.3, "Te": 28.2, "Se": 23.6}}, "structure": {"cell": {"a": 6.33, "b": 3.679, "c": 10.841, "beta": 92.16}, "sites": [["Ni", "2a", 0, 0, 0], ["Ni", "2a", 0.3068, 0, 0.4584], ["Te", "2a", 0.3268, 0, 0.8737], ["Te", "2a", 0.651, 0, 0.5854], ["Se", "2a", 0.6729, 0, 0.109], ["Se", "2a", 0.9632, 0, 0.35]], "relaxed_in": "r²SCAN+rVV10", "starting_structure": "a calculated one from the Alexandria database"}, "ground_state": {"method": "r²SCAN+rVV10", "program": "our DFT code", "energy_above_hull_meV_per_atom": 32, "magnetic_order": "none"}, "notes_on_the_results": {"notes": ["The remaining notes are on the crystal's structure and ground state.", "The crystal's relaxation moved far from the starting structure.", "Another structure of this formula, one from the Materials Project in space group P3m1, lies 25 meV per atom below the crystal."]}, "run_times": {"this_property": ["Our DFT code, r²SCAN+rVV10 single point with Bader charges (6 atoms, 720 k-points): 17 s on 16 vCPUs (AMD EPYC)."]}}